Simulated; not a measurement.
{"formula": "Sc2Co2Si", "space_group": "C2/c", "property": "altermagnetism and spin splitting", "method": {"name": "r²SCAN", "program": "The DFT code and BoltzTraP2 26.3.1", "known_error": "Its classing of a given order agreed with a second analysis for all 137 antiferromagnets in our tests, and r²SCAN overstated the largest splitting by 40% in the one metal that we set against photoemission (Yang et al., arXiv:2405.12575)."}, "notes": ["The remaining notes are on the crystal's structure and ground state.", "r²SCAN puts the magnetic metals Cr, Fe and Co too low in energy beside many of their compounds, so one that has been made can seem unstable, most of all where that element is among its competing phases.", "r²SCAN can give a metal moments that are too large, or that the real one lacks, and can choose the wrong order."], "values": {"is_altermagnet": true, "largest_spin_moment_within_a_sphere_μB": 0.8, "wave_type": "d", "mean_splitting_in_the_top_1_eV_of_filled_states_eV": 0.132, "mean_splitting_in_the_bottom_1_eV_of_empty_states_eV": 0.081, "largest_splitting_in_those_filled_states_eV": 0.614, "largest_spin_polarisation_of_a_current_percent": 17, "is_clearly_below_other_sorts_of_order": null, "best_other_order_less_best_altermagnet_meV_per_magnetic_atom": 6.4}, "structure": {"cell": {"a": 8.654, "b": 5.052, "c": 7.147, "beta": 103.69}, "sites": [["Sc", "8f", 0.148, 0.1468, 0.1471], ["Co", "8f", 0.1365, 0.3585, 0.5029], ["Si", "4e", 0, 0.6315, 0.25]], "relaxed_in": "r²SCAN", "starting_structure": "a calculated one from the Alexandria database"}, "ground_state": {"method": "r²SCAN", "program": "dft", "energy_above_hull_meV_per_atom": 80, "magnetic_order": "antiferromagnetic"}, "notes_on_the_results": {"notes": ["In the calculated order, spins are parallel out to 2.75 Å, and opposed in all of the Co–Co pairs at 3.82 Å and in all at 3.85 Å. The real crystal's pattern can be another.", "It is an altermagnet, of d-wave type. No translation or inversion takes one spin's atoms to the other's, but a twofold rotation does. So the two spins' bands are split, with a sign that changes across two surfaces through Γ. Of the orders that were searched, the best that isn't an altermagnet lies 11 meV per Co higher. That compares the best order of each sort on the structure and k-points of the search's rougher runs, and so leaves out what each gains by relaxing. An order that alternates from cell to cell is no altermagnet. For each of the 5 distinct ways to double the cell, the one that is most like this order was also run, with no atom moved from this order's own relaxed structure. The lowest of those, which alternates across the (001) planes, lies 6.4 meV per Co higher. The energy that is given for the best other order counts the lowest of the doubled cells too.", "The splittings leave out spin–orbit coupling, and are between each band and the same band of the other spin at its k-point. A mean splitting is over a mesh of 1,009 k-points that is skewed to keep off the planes where symmetry allows no splitting. The largest splitting found in the top 1 eV of the filled states is 0.61 eV, between −0.91 and −0.30 eV from the Fermi level, at a point near k = (0.31, 0.31, −0.43). Bands are paired in order of energy, which understates a splitting where they cross. By BoltzTraP2, at 300 K and with one relaxation time for both spins, a current is polarised by up to 17%, one way roughly along [0 3 2] and the other way roughly along [0 3 −2]. Here k is in the reciprocal axes of the conventional cell."]}, "run_times": {"this_property": ["r²SCAN single point with band energies (10 atoms, 588 k-points, bands at 504 k-points, spin-polarised): 48 s on 16 vCPUs (AMD EPYC).", "BoltzTraP2, band interpolation and Boltzmann transport for one spin (10 atoms, 8 bands, 677 irreducible k-points): 5 s on 16 vCPUs (Intel Xeon).", "r²SCAN single point, 7 runs (spin-polarised): from 18 s (10 atoms, 240 k-points) to 38 s (20 atoms, 120 k-points) on 16 vCPUs (AMD EPYC), summing to 3.0 min.", "Together these used 62 vCPU-minutes."]}}